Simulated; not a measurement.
{"formula": "CH3N4NaO2", "space_group": "P2_1/c", "property": "dielectric response", "method": {"name": "r²SCAN perturbation theory for the field, and r²SCAN+rVV10 finite displacements for the vibrations, at 0 K", "program": "dft"}, "notes": ["Harmonic stretches of bonds to H lie several per cent above the real ones.", "Any group that turns in the real crystal, and would add to the static permittivity, is held here in one orientation.", "The indices and the reflectance, at normal incidence, hold well below the gap and above the vibrations, and the polarisability is by Clausius and Mossotti's relation. A single permittivity is a mean over directions, and the single index and the reflectance follow from the mean electronic permittivity. The principal indices are listed lowest first, and the birefringence is their spread.", "Tensors have x along a and y in the plane of a and b, and a Born tensor is that of the atom at its site's listed position, with a row for each direction of the field. An element's sites are numbered in the structure's order.", "The listed frequencies are harmonic, at Γ and transverse, with each degenerate set given once. Stability away from Γ wasn't calculated.", "The remaining notes are on the crystal's structure and ground state.", "The gap in r²SCAN+rVV10 is typically 20 to 30% too narrow, by our tests."], "caution": "Some of these results are doubtful; see the notes after them.", "structure": {"cell": {"a": 3.433, "b": 15.153, "c": 8.569, "beta": 107.64}, "sites": [["Na", "4e", 0.1402, 0.0735, 0.3713], ["C", "4e", 0.0534, 0.6364, 0.8155], ["O", "4e", 0.2093, 0.581, 0.9263], ["O", "4e", 0.4753, 0.0487, 0.1744], ["N", "4e", 0.0975, 0.2364, 0.3163], ["N", "4e", 0.1268, 0.7251, 0.8225], ["N", "4e", 0.2243, 0.1224, 0.8333], ["N", "4e", 0.3043, 0.2013, 0.9068], ["H", "4e", 0.3264, 0.7392, 0.4176], ["H", "4e", 0.3611, 0.0718, 0.0644], ["H", "4e", 0.5333, 0.5137, 0.6586]], "relaxed_in": "r²SCAN+rVV10", "starting_structure": "a measured one from the Crystallography Open Database"}, "values": {"static_permittivity": 4.1, "electronic_permittivity": 2.43, "ionic_permittivity": 1.67, "refractive_index": 1.56, "principal_refractive_indices": [1.418, 1.607, 1.646], "birefringence": 0.228, "reflectance_below_the_gap": 0.048, "electronic_polarisability_Å3_per_formula_unit": 8.2, "static_permittivity_tensor": [[3.76, 0, 0.31], [0, 4.35, 0], [0.31, 0, 4.2]], "electronic_permittivity_tensor": [[2.13, 0, 0.26], [0, 2.58, 0], [0.26, 0, 2.59]], "born_charges_e": [{"site": "Na", "mean": 1.16, "tensor": [[1.02, 0.05, 0.01], [0, 1.28, 0.13], [0, 0.09, 1.17]]}, {"site": "C", "mean": 1.23, "tensor": [[0.59, -0.22, 0.42], [-0.19, 1.47, -0.91], [0.47, -0.84, 1.62]]}, {"site": "O1", "mean": -1.3, "tensor": [[-0.81, 0.26, -0.27], [0.18, -1.46, 0.75], [-0.25, 0.78, -1.62]]}, {"site": "O2", "mean": -1.06, "tensor": [[-0.91, 0.15, -0.02], [0.13, -1.4, 0.16], [-0.05, 0.27, -0.88]]}, {"site": "N1", "mean": -0.2, "tensor": [[-0.06, -0.14, 0.27], [-0.09, -0.93, 0.02], [0.25, -0.08, 0.38]]}, {"site": "N2", "mean": -0.73, "tensor": [[-0.44, 0, -0.51], [-0.28, -0.65, -0.45], [-0.39, 0.12, -1.1]]}, {"site": "N3", "mean": -0.83, "tensor": [[-0.48, 0.29, -0.14], [-0.1, -0.97, -0.57], [-0.29, 0.3, -1.03]]}, {"site": "N4", "mean": -0.21, "tensor": [[-0.39, -0.2, -0.29], [-0.08, 0.53, 0.09], [-0.3, -0.08, -0.77]]}, {"site": "H1", "mean": 0.81, "tensor": [[0.66, -0.31, 0.5], [-0.28, 0.49, -0.64], [0.5, -0.62, 1.3]]}, {"site": "H2", "mean": 0.51, "tensor": [[0.35, -0.01, 0.04], [0, 0.46, -0.28], [0.01, -0.26, 0.7]]}, {"site": "H3", "mean": 0.63, "tensor": [[0.48, 0.3, -0.02], [0.29, 1.17, 0.08], [0.03, 0.2, 0.23]]}], "infrared_active_frequencies_cm-1": [33, 76, 85, 103, 117, 119, 138, 139, 150, 157, 172, 183, 189, 204, 211, 215, 222, 236, 243, 277, 280, 350, 350, 493, 494, 516, 522, 651, 666, 703, 705, 710, 714, 765, 767, 791, 803, 913, 917, 1019, 1030, 1066, 1073, 1132, 1136, 1207, 1225, 1307, 1313, 1328, 1338, 1492, 1497, 1640, 1650, 1680, 1686, 2910, 3011, 3367, 3399, 3671, 3675], "permittivity_that_each_adds": [0.04, 0.04, 0.03, 0.01, 0.01, 0.02, 0.0, 0.03, 0.0, 0.0, 0.28, 0.03, 0.09, 0.21, 0.02, 0.04, 0.2, 0.01, 0.0, 0.01, 0.06, 0.0, 0.03, 0.02, 0.09, 0.01, 0.03, 0.05, 0.01, 0.0, 0.05, 0.0, 0.0, 0.01, 0.0, 0.01, 0.0, 0.0, 0.02, 0.0, 0.0, 0.01, 0.02, 0.0, 0.0, 0.0, 0.0, 0.01, 0.0, 0.0, 0.0, 0.0, 0.01, 0.0, 0.0, 0.02, 0.04, 0.05, 0.02, 0.02, 0.0, 0.0, 0.01], "other_optical_frequencies_cm-1": [48, 66, 78, 88, 94, 118, 122, 127, 132, 140, 145, 153, 163, 165, 180, 194, 201, 208, 210, 215, 223, 235, 284, 285, 347, 348, 502, 512, 513, 527, 583, 585, 703, 706, 710, 715, 765, 766, 791, 803, 914, 917, 1019, 1030, 1069, 1072, 1133, 1136, 1209, 1225, 1307, 1315, 1331, 1338, 1493, 1509, 1694, 1702, 1731, 1736, 2910, 3033, 3352, 3357, 3653, 3655], "highest_polar_longitudinal_frequency_cm-1": 3692}, "ground_state": {"method": "r²SCAN+rVV10", "program": "dft", "energy_above_hull_meV_per_atom": 175, "magnetic_order": "none"}, "notes_on_the_results": {"notes": ["Of the 1.67 that the ions add to the mean permittivity, 0.28 comes from the vibration at 172 cm⁻¹ (kinetic energy 43% N, 28% O and 21% Na), 0.21 from that at 204 cm⁻¹ (63% Na and 25% O) and 0.20 from that at 222 cm⁻¹ (59% Na, 18% O and 16% N). The polar vibrations' mean frequency, weighted by what each adds and taken over inverse squares, is 215 cm⁻¹. That leaves out those under 85 cm⁻¹, which together add only 0.08.", "The lowest optical vibration's kinetic energy is 46% O, 33% Na and 11% N, and the highest one's 94% H.", "The lowest vibration at Γ, at 33 cm⁻¹, is too near zero to tell whether the crystal would distort.", "The structure's symmetry forbids piezoelectricity.", "The remaining notes are on the crystal's structure and ground state.", "Its volume ends 5% smaller than in the measured structure from which it began."], "on_the_method": {"known_error": "In our tests against measurements, in r²SCAN, electronic permittivities of main-group and closed-shell compounds were typically 4% too high (65 crystals), and static ones under 20 were 4% off (85, mostly measured at room temperature), but no tested crystal was molecular or hydrogen-bonded."}}, "run_times": {"this_property": ["r²SCAN+rVV10 finite-difference Γ-point phonons with their ground state (44 atoms, 20 k-points): 10 min on 16 vCPUs (Intel Xeon).", "r²SCAN DFPT permittivity and Born charges with their ground state (44 atoms, 20 k-points, further k-points of its own for the field's response): 19 s on 16 vCPUs (Intel Xeon).", "Together these used 2.9 vCPU-hours."]}}